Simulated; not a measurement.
{"formula": "MnHf(SO4)3", "space_group": "R3c", "property": "band gap and magnetic moments under pressure", "method": {"name": "r²SCAN+U (U = 1.7 eV on Mn), from cells of slightly less and more volume with the shape and atoms relaxed, at 0 K", "program": "dft", "known_error": "In our tests of r²SCAN on nine mostly stiff crystals without moments, the gap's dE/d ln V was on average 1.0 eV from the measured one and its dE/dP 7 meV per GPa, though a soft crystal's error per GPa can be many times that, and those tests say nothing of a magnet's slopes."}, "notes": ["The slopes leave out spin–orbit coupling, which can change them.", "The remaining notes are on the crystal's structure and ground state.", "In our tests on oxides of divalent Mn or Ni, the gap in r²SCAN with a U was mostly too narrow, by up to 1.8 eV.", "r²SCAN+U can choose the wrong magnetic order, or give one to a crystal that really has none."], "caution": "Some of these results are doubtful; see the notes after them.", "values": {"gap_slope_with_pressure_meV_per_GPa": null, "gap_slope_with_log_volume_eV": null, "least_direct_gap_slope_with_log_volume_eV": null, "log_moment_slope_with_log_volume": -0.01, "hydrostatic_bulk_modulus_GPa": 61.4}, "structure": {"cell": {"a": 8.633, "c": 23.951}, "sites": [["Mn", "6a", 0, 0, 0.0066], ["Hf", "6a", 0, 0, 0.2068], ["S", "18b", 0.0474, 0.3787, 0.273], ["O", "18b", 0.0636, 0.2228, 0.5611], ["O", "18b", 0.0566, 0.2162, 0.2558], ["O", "18b", 0.1251, 0.4669, 0.6227], ["O", "18b", 0.171, 0.4521, 0.3223]], "relaxed_in": "r²SCAN+U (U = 1.7 eV on Mn)", "starting_structure": "a guess, made by putting other elements into another crystal's structure, and relaxing or resizing it with learned potentials"}, "ground_state": {"method": "r²SCAN+U", "program": "dft", "energy_above_hull_meV_per_atom": 0, "band_gap_eV": 4.42, "band_gap_with_spin_orbit_eV": 4.35, "magnetic_order": "antiferromagnetic"}, "notes_on_the_results": {"notes": ["With 2% less and more volume (steps of 0.02 in ln V), and the shape and atoms relaxed, in the same magnetic order, the pressure changes by +1.09 and −1.37 GPa, which is a bulk modulus of 61.4 GPa. Each 1% of volume changes a by 0.68% and c by −0.36%.", "The r²SCAN+U gap changes by +7 meV when squeezed and by +50 meV when stretched. Those make no single slope. The squeezed side alone gives a dE/d ln V of −0.36 eV and the stretched side 2.50, and neither counts as a result.", "The least direct gap changes by +6 meV when squeezed and by +50 meV when stretched. Those make no single slope. The squeezed side alone gives a dE/d ln V of −0.31 eV and the stretched side 2.52, and neither counts as a result.", "The integral of the spin density's size, which is 0.29 μB per atom, changes by +0.03% when squeezed and by 0.00% when stretched, so d ln m/d ln V is −0.01."]}, "run_times": {"this_property": ["r²SCAN+U relaxation in a fixed cell, 7 runs (34 atoms, 108 k-points, spin-polarised): from 50 s (2 steps) to 3.5 min (6 steps) on 16 vCPUs (AMD EPYC), summing to 12 min.", "r²SCAN+U single point with band energies, 3 runs (34 atoms, 108 k-points, bands at 32 k-points, spin-polarised): 47 to 60 s each on 16 vCPUs (AMD EPYC), summing to 2.7 min.", "Together these used 4.0 vCPU-hours."]}}